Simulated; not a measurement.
{"formula": "Tl3La3NpS8", "space_group": "R-3m", "property": "magnetic ordering temperature, exchange couplings and magnons", "method": {"name": "r²SCAN linear response, with a classical Monte Carlo", "program": "The DFT code and UppASD 6.0.2", "known_error": "Our tests had too few crystals with such spins to give its error."}, "notes": ["These values belong to the calculated collinear order, which may well not be the real one, and another order would have others.", "The spins are turned slightly, with all the electrons free to relax, and the energy is mapped on E = −Σ J e·e over pairs of unit vectors, so a positive J favours parallel spins.", "The response is on a k-mesh of 24 points, with 312 empty bands and a smearing of 0.05 eV.", "The Curie–Weiss temperature is much rougher than an ordering temperature, and can have the wrong sign where couplings compete.", "With the same couplings, quantum spins S would have mean-field and Curie–Weiss temperatures (S + 1)/S times as large as these classical ones.", "The remaining notes are on the crystal's structure and ground state.", "A partly filled 5f shell has several states in r²SCAN, and a calculation can end in one that is up to 0.1 eV per atom above the lowest, with another gap and another ranking of the magnetic orders.", "The ground state's moments on neptunium are the spins alone, without the orbital moments that spin–orbit coupling brings. The real moments on neptunium, and their order, may be quite different, or they may vanish.", "r²SCAN puts the filled 5f levels of neptunium too high and the empty ones too low, so the real gap may be much wider than r²SCAN's.", "With spin–orbit coupling a gap in r²SCAN+rVV10 is usually too narrow, so it needn't be nearer the real one than the gap without.", "r²SCAN+rVV10 can choose the wrong magnetic order, or give one to a crystal that really has none."], "caution": "Some of these results are doubtful; see the notes after them.", "values": {"neel_temperature_K": null}, "structure": {"cell": {"a": 8.42, "c": 22.11}, "sites": [["Tl", "9d", 0.5, 0, 0.5], ["La", "9e", 0.5, 0, 0], ["Np", "3a", 0, 0, 0], ["S", "6c", 0, 0, 0.2641], ["S", "18h", 0.1568, 0.8432, 0.0662]], "relaxed_in": "r²SCAN+rVV10", "starting_structure": "a calculated one from the Alexandria database"}, "ground_state": {"method": "r²SCAN+rVV10", "program": "dft", "energy_above_hull_meV_per_atom": 64, "magnetic_order": "antiferromagnetic", "kind_of_order_is_decided_in_this_method": false}, "notes_on_the_results": {"notes": ["Because of the f moments of Np, none of the figures below is given as a value.", "In this calculation it is an insulator. Its spins are Np 3.00 μB, with what they induce around them. Spin–orbit coupling is left out, and the functional describes the f moments of Np badly, so what follows may be far from the truth.", "The chief couplings in meV, each with the first atom's number of such neighbours and how their spins lie: Np–Np −0.12 (6 at 8.42 Å, 67% opposed), −0.03 (6 at 8.83 Å, 33% opposed).", "All of one atom's couplings add up to: Np +0.17 meV. In such a sum each counts as positive where it favours this order. The model fades them out between 7 and 14 Å, and each sum is of the faded ones, though the chief couplings are given whole. Pairs that the crystal's symmetry relates have different couplings in this order, which no Heisenberg model on a rigid lattice would give. The couplings are therefore averaged, and then add up to: Np +0.16 meV. In the model, parallel spins lie 0.47 meV per spin above this order, with the structure held.", "Cooled in UppASD, the model ends in a spiral or canted state, 0.08 meV per spin below this order. That gain is 49.7% of the cooled state's energy. In that state the Np–Np pairs at 8.42 Å that are parallel in this order have a mean cosine of −0.31, and the Np–Np pairs at 8.42 Å that are opposed in this order have a mean cosine of −0.58. That is for the averaged couplings. With those that were calculated, a small turn lowers this order's energy markedly, so a canted state or another order may lie lower.", "In a classical Monte Carlo (UppASD) the cooled state orders at 0.41 K, against 1.2 K in mean field. That state isn't the collinear order that was calculated. Couplings from small turns may not hold so far from the calculated order, so they suggest only that turning some spins would lower it. In one direction the order has next to no stiffness, so the Monte Carlo's figure depends much on the shape of the sample that was simulated, and isn't given as a value. The Curie–Weiss temperature is −3.0 K for these classical spins.", "In our tests this response put near neighbours' couplings up to about 4 meV too far in favour of the order that it started from. With couplings as weak as these, that can decide whether the order is stable, and raise its temperature and its magnons' energies and speeds.", "The remaining notes are on the crystal's structure and ground state.", "The magnetic order is undecided, since the lowest states are too close to rank with confidence.", "The ground state's band edges weren't searched for again with spin–orbit coupling, so its gap with that may be too wide."]}, "run_times": {"this_property": ["r²SCAN single point (30 atoms, 24 k-points, spin-polarised, light settings): 85 s on 16 vCPUs (Intel Xeon).", "r²SCAN single point with exchange couplings (30 atoms, 24 k-points, spin-polarised): 9.7 min on 32 vCPUs (Intel Xeon).", "UppASD, classical Heisenberg Monte Carlo temperature scan with the model's ground state (2 spins and 18 couplings per cell, supercells of some thousands of spins): 30 s on 16 vCPUs (Intel Xeon).", "Together these used 5.7 vCPU-hours."]}}